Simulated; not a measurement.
{"formula": "K3NpO4(O2)", "space_group": "P2_1/c", "property": "electric field gradients and quadrupole couplings", "method": {"name": "r²SCAN", "program": "dft", "known_error": "In our tests on 74 crystals, 83 quadrupole couplings of various elements lay typically 10% from the measured ones, and within 25% four times in five, though small ones can be far off."}, "notes": ["The gradients are for atoms at rest. Vzz is the tensor's principal value of largest size. A coupling is the size of eQVzz/h, for the isotope's tabulated quadrupole moment Q (Stone, IAEA, INDC(NDS)-0833, 2021). A site's number counts its element's sites in the structure's order. The gradients are calculated with harder PAW data than usual, which can change the gradients at elements other than Np by about a tenth.", "Spin–orbit coupling is left out, which can move the gradients at and beside Np. In our tests it moved some heavy elements' by next to nothing, and Bi's in Bi₂Se₃ by over half.", "The remaining notes are on the crystal's structure and ground state.", "Where empty 5f levels set the gap, that in r²SCAN can be far narrower than a hybrid functional's, and we haven't tested it against measurement."], "caution": "Some of these results are doubtful; see the notes after them.", "structure": {"cell": {"a": 5.374, "b": 6.542, "c": 10.989, "beta": 118.33}, "sites": [["K", "2a", 0, 0, 0], ["K", "4e", 0.2683, 0.0434, 0.7645], ["Np", "2d", 0.5, 0, 0.5], ["O", "4e", 0.0861, 0.5884, 0.0046], ["O", "4e", 0.2913, 0.0309, 0.3012], ["O", "4e", 0.4731, 0.2162, 0.0194]], "relaxed_in": "r²SCAN", "starting_structure": "a calculated one from the Alexandria database"}, "values": {"sites": {"K1": {"Vzz_1e21_V_per_m2": -2.95, "asymmetry": 0.05, "isotope": "39K", "quadrupole_coupling_size_MHz": 4.31, "highest_NQR_line_MHz": 2.16}, "K2": {"Vzz_1e21_V_per_m2": -2.35, "asymmetry": 0.63, "isotope": "39K", "quadrupole_coupling_size_MHz": 3.43, "highest_NQR_line_MHz": 1.82}, "Np": {"Vzz_1e21_V_per_m2": 65.9, "asymmetry": 0.86, "Vzz_axis": "towards a neighbouring O"}, "O1": {"Vzz_1e21_V_per_m2": 28.1, "asymmetry": 0.08, "isotope": "17O", "quadrupole_coupling_size_MHz": 17.4, "highest_NQR_line_MHz": 5.2}, "O2": {"Vzz_1e21_V_per_m2": 3.45, "asymmetry": 0.8, "isotope": "17O", "quadrupole_coupling_size_MHz": 2.14, "highest_NQR_line_MHz": 0.584}, "O3": {"Vzz_1e21_V_per_m2": -3.76, "asymmetry": 0.89, "isotope": "17O", "quadrupole_coupling_size_MHz": 2.33, "highest_NQR_line_MHz": 0.627}}}, "ground_state": {"method": "r²SCAN", "program": "dft", "energy_above_hull_meV_per_atom": 40, "magnetic_order": "none"}, "notes_on_the_results": {"notes": ["Where the asymmetry is near 1, Vzz's sign and axis say little."]}, "run_times": {"this_property": ["r²SCAN single point with electric field gradients (20 atoms, 120 k-points, 800 eV cutoff): 21 s on 16 vCPUs (AMD EPYC)."]}}